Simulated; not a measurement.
{"formula": "Ba3Ag4Zn2", "space_group": "C2/m", "property": "orbital make-up of the electronic states", "method": {"name": "r²SCAN, with Löwdin's projections of the states", "program": "our DFT code", "known_error": "In our tests on 61 crystals, our DFT code and VASP agreed within 0.05 eV on a centre and 1 point on a share nine times in ten, but another choice of orbitals often changes a share by 10 to 60% of itself, and typically moves a centre by 0.1 eV, or by 0.3 for an early metal's d and 0.7 for a metal's p."}, "notes": ["Our DFT code projects the states on free atoms' orbitals, made orthogonal by Löwdin's method, and our own script averages over energy, so counts and shares are approximate.", "A shell's centre is the mean energy of the middle 80% of its filled states, over all its element's atoms, and its marks are the means around their 10% and 90% points. Its count includes its share of the bonds, so a formally empty shell has one too.", "In our tests against measurement (in arXiv:1505.05245 and arXiv:2007.11150), r²SCAN put the d states of Zn and Cd 1.6 to 3.2 eV too high.", "Energies are from the Fermi level, and states are counted down to −12 eV, or −17 for Ba 5p and Zn 3d. A shell may have gaps between its marks, so its centre is a mean and needn't be a level. Weight in a distant band can pull a mark far out, and the centre too.", "Densities of states are of both spins, and are converged to about 5%, except beside narrow peaks and in dips. Those at the Fermi level are averaged over about 0.1 eV, so beside a steep edge they take in its tail.", "The empty d shell of Ba is projected on for the shares, and not for the counts.", "The d shell of Ba is wide enough to take in part of the neighbours' states, so its weight at the Fermi level can be too high.", "These states are calculated without spin–orbit coupling, which would split Ba 5p."], "caution": "Some of these results are doubtful; see the notes after them.", "values": {"filled_shells": {"Ba 5p": {"electrons_per_atom": 6.0, "centre_eV": -14.17, "lower_mark_eV": -14.3, "upper_mark_eV": -14.1}, "Ag 4d": {"electrons_per_atom": 9.9, "centre_eV": -5.03, "lower_mark_eV": -5.6, "upper_mark_eV": -4.4}, "Zn 3d": {"electrons_per_atom": 10.0, "centre_eV": -7.55, "lower_mark_eV": -7.6, "upper_mark_eV": -7.5}}, "states_at_the_fermi_level_per_eV_per_atom": 0.67, "mean_states_per_eV_per_atom_in_ranges_from_the_fermi_level": {"−1.5 to 0 eV": 0.35, "−0.3 to 0 eV": 0.59, "0 to 0.3 eV": 0.65, "0 to 1.5 eV": 0.88}, "shares_at_the_fermi_level_percent": {"Ba 5d": 51, "Ag 4d": 2, "the rest": 47}, "states_at_the_fermi_level_per_eV_per_atom_of_its_element": {"Ba 5d": 1.03, "Ag 4d": 0.032, "Zn 3d": 0.005}}, "structure": {"cell": {"a": 12.274, "b": 4.714, "c": 9.378, "beta": 103.77}, "sites": [["Ba", "2a", 0, 0, 0], ["Ba", "4i", 0.3354, 0, 0.3312], ["Ag", "4i", 0.0612, 0, 0.3869], ["Ag", "4i", 0.283, 0, 0.9375], ["Zn", "4i", 0.3871, 0, 0.7173]], "relaxed_in": "r²SCAN", "starting_structure": "a calculated one from the Alexandria database"}, "ground_state": {"method": "r²SCAN", "program": "our DFT code", "energy_above_hull_meV_per_atom": 15, "magnetic_order": "none"}, "notes_on_the_results": {"notes": ["Within 1.5 eV of the Fermi level the density of states, per eV and atom and averaged over about 0.1 eV, is highest (1.08) at +1.20 eV. Within 1.5 eV of the Fermi level it is lowest (0.25) at −0.75 eV.", "The rest of the states lies in shells that aren't named, such as most elements' outer s, or in no orbital, as between the atoms. At the Fermi level it is so large that the named shells are a poor description. Most metals' empty p shells aren't projected on, so their neighbours' counts and shares take in part of that weight."]}, "run_times": {"this_property": ["Our DFT code, r²SCAN single point with density of states, 2 runs (9 atoms, 256 k-points, 1,800-point k-mesh for the density of states): 53 to 55 s each on 16 vCPUs (AMD EPYC).", "Of these, the runs added for the analysis of the shells (methods run: r²SCAN) used 14 vCPU-minutes.", "Of these, the runs added for the analysis of the Fermi level (methods run: r²SCAN) used 15 vCPU-minutes.", "A calculation may also rest on runs that weren't added for it."]}}